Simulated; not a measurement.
{"formula": "Na3SmDy2S6", "space_group": "C2/m", "property": "relaxed structure and formation energy", "method": {"name": "r²SCAN", "program": "our DFT code", "known_error": "On compounds of trivalent lanthanides with 4f in the core in our tests, it missed measured volumes by 1.5% and five formation enthalpies by 0.1 eV per atom on average. Its competing phases and elements may have used any of our builds. Put on one zero, their energies agreed within 0.13 meV per atom in nine of ten, but about one magnetic run in fifty ended in another state."}, "notes": ["A learned potential took the relaxation's first steps, and DFT finished it. No distortion of lower symmetry was looked for, except any that an order of spins or orbitals brings, so the crystal may be unstable against one.", "The hull is built from a list of measured and predicted phases of these elements, in the same method. Most of those were relaxed by a learned potential and then loosely by DFT, which in a few left the potential's cell as it was.", "A label such as Na1 counts that element's sites, in the structure's order.", "The formation energy is relative to bcc Na, rhombohedral Sm, hcp Dy (taken without spin, though weak 5d moments would lower that metal by about 20 meV per atom in r²SCAN with 4f frozen) and orthorhombic S₈.", "Our list of phases has no other structure of this formula, so none was compared.", "Sm and Dy are calculated as trivalent, with their 4f electrons held in the core, so those moments and levels are left out. Their PAW files are pslibrary's, regenerated with an added f projector that was set by agreement with VASP.", "Holding 4f in the core leaves false steps in formation energy from one lanthanide to the next. The energy above the hull mostly cancels these steps. A frozen 4f shell overstates the lanthanides' contraction. In our r²SCAN tests against measured cells, insulators' volumes were typically 2% too large with Pr or Nd and 1 to 2% too small with Dy to Tm, against 0.5% too large with Y, La or Lu. Sm's empty 4f level may really lie below the conduction band, and narrow the gap.", "The gap in r²SCAN is usually too narrow, unless a real 4f level lies inside it."], "values": {"formation_energy_eV_per_atom": -2.134, "energy_above_hull_meV_per_atom": 1, "band_gap_eV": 2.63, "gap_is_direct": false, "least_direct_gap_eV": 2.96, "density_g_per_cm3": 4.44, "volume_Å3_per_atom": 22.95, "magnetic_order_without_4f_moments": "none", "dimensions_of_bonding": 3, "is_polar": false, "nearest_neighbours_Å": {"Dy–S": 2.75, "Sm–S": 2.8, "Na–S": 2.89}, "neighbours": {"Na1": "6 S (2 at 2.89 and 4 at 2.94 Å) [NaS₆ octahedron, angles 86 to 94°]", "Na2": "6 S (2 at 2.90, 2 at 2.93 and 2 at 2.94 Å) [NaS₆ octahedron, angles 86 to 94°]", "Sm": "6 S at 2.80 Å [SmS₆ octahedron, angles 87 to 93°]", "Dy": "6 S at 2.75 Å [DyS₆ octahedron]", "S1": "2 Dy at 2.75 Å, 1 Sm at 2.80 Å and 3 Na (1 at 2.89 and 2 at 2.93 Å)", "S2": "2 Dy at 2.75 Å, 1 Sm at 2.80 Å and 3 Na (1 at 2.90 and 2 at 2.94 Å)"}, "shortest_distances_of_other_pairs_Å": {"Na–Na": 3.99, "Dy–Dy": 4.0}, "lowest_mixture_of_other_formulas": [{"formula": "NaDyS2", "space_group": "R-3m", "share_of_atoms": 0.667, "formation_energy_eV_per_atom": -2.148, "structure_is_from": "the Materials Project"}, {"formula": "NaSmS2", "space_group": "R-3m", "share_of_atoms": 0.333, "formation_energy_eV_per_atom": -2.111, "structure_is_from": "the Materials Project"}], "energy_above_that_mixture_meV_per_atom": 1}, "structure": {"cell": {"a": 6.929, "b": 12.003, "c": 7.015, "beta": 109.23}, "sites": [["Na", "2a", 0, 0, 0], ["Na", "4g", 0, 0.3336, 0], ["Sm", "2d", 0, 0.5, 0.5], ["Dy", "4h", 0, 0.1668, 0.5], ["S", "4i", 0.2378, 0, 0.73], ["S", "8j", 0.2459, 0.3306, 0.7295]], "relaxed_in": "r²SCAN", "before_relaxation": {"source": "a calculated one from the Alexandria database", "space_group": "C2/m", "cell": {"a": 6.956, "b": 12.048, "c": 7.077, "beta": 109.13}, "sites": [["Na", "2a", 0, 0, 0], ["Na", "4g", 0, 0.3336, 0], ["Sm", "2d", 0, 0.5, 0.5], ["Dy", "4h", 0, 0.1668, 0.5], ["S", "4i", 0.2374, 0, 0.7284], ["S", "8j", 0.2453, 0.3307, 0.7278]]}}, "notes_on_the_results": {"notes": ["Through its 6 S, each Na shares edges with 6 Na, 2 Sm and 4 Dy, and corners with 2 Sm and 4 Dy. Through its 6 S, Sm shares edges with 6 Na and 6 Dy, and corners with 6 Na. Through its 6 S, Dy shares edges with 6 Na, 3 Sm and 3 Dy, and corners with 6 Na.", "No moments survive from a start with parallel spins.", "The band gap is indirect, from Γ to the zone-boundary point k = (0.5, 0.5, −0.5). The least direct gap lies at a point near k = (0, 0.85, 0). Here k is in the reciprocal axes of the conventional cell."]}, "run_times": {"relaxation_and_ground_state": ["The learned potential PET-OMat, first guess at the structure, which DFT may not use (12 atoms): 12 s on 4 vCPUs (AMD EPYC).", "Our DFT code, r²SCAN single point, 2 runs (12 atoms): 18 s (32 k-points, spin-polarised) and 19 s (135 k-points) on 4 vCPUs (Intel Xeon).", "Our DFT code, r²SCAN relaxation (12 atoms, 32 k-points, 6 steps): 48 s on 4 vCPUs (Intel Xeon).", "Our DFT code, r²SCAN single point with band energies (12 atoms, 36 k-points, bands at 65 k-points): 9 s on 16 vCPUs (Intel Xeon).", "Our DFT code, r²SCAN single point with band energies, 2 runs (12 atoms, 36 k-points): 19 s (bands at 18 k-points) and 28 s (bands at 15 k-points) on 4 vCPUs (Intel Xeon).", "Together these used 12 vCPU-minutes."]}}